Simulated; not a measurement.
{"subject": "A step of wet etching: the Si–N bond of Si(OH)₂–NH in the ring Si(OH)₂NH(SiH₂NH)₃, attacked in water by water, helped by H₃PO₄, with 3 further water molecules", "context": "The cluster is a free molecule that stands for one site of silicon nitride, with no lattice to hold it. The etchant is met in hot phosphoric acid. Clusters and etchants are crossed systematically, so this needn't be a workable etch, and one step's rate isn't a film's etch rate.", "cluster_smiles": "O[Si:1]1(O)N[SiH2]N[SiH2]N[SiH2][NH:2]1", "etchant_smiles": "[OH2:3].OP(O)(O)=O", "numbered_atoms": "1 is the centre, 2 leaves it, and 3 or an atom like it attacks. Protons on N, O, S and halogens are free to move, so the names are of the starting forms.", "total_charge": 0, "method": {"search": "A learned potential (OrbMol-v2), with a correction for the solvent that we fitted to DFT, searched at random for the complexes, intermediates and saddles, with protons passing directly or by way of the other molecules. It kept only paths on which the named etchant breaks the named bond, though a water may bind the centre too, and which leave the cluster's other bonds whole. So an attack by another of the molecules, on another bond or on a capping group may be faster. Most of that search ran on a quicker network that we taught to copy the potential, which then refined the lowest. All structures are closed shells, so no path by way of radicals, or of the solid's own electrons and holes, was searched.", "structures_and_vibrations": "B3LYP-D4 in PySCF, in a C-PCM continuum of water with SMD's radii (but at least 2 Å for metals), then converged the lowest candidates, followed each saddle downhill to both its ends by relaxations in short steps, and gave the vibrations, by differences of its forces. Its basis is def2-SVP on H to F, and def2-TZVP on heavier atoms without the main groups' f functions, with diffuse functions on N, chalcogens and halogens. Every structure, vibration and energy here is from DFT or beyond. ", "energies": "Final energies are single points by PySCF, in the def2-TZVPD basis with density fitting, in SMD's continuum of water at 25 °C, with SMD18's radii for Br and I and at least 2 Å for each metal. Elements past Kr have def2's scalar-relativistic core potentials, and there is no other relativity, no spin–orbit coupling and no counterpoise correction. The second continuum is C-PCM, with 1.2 times the van der Waals radii (1.32 Å for H, and at least 2.4 Å for metals) and no surface tensions. The values in a vacuum are on the same structures. There most ions with two or more negative charges don't bind their last electrons, which only the basis holds in. CCSD(T) is a composite estimate of its basis limit in a vacuum, with ωB97M-V's solvation energy added: Hartree–Fock in quadruple zeta, MP2's correlation extrapolated from triple and quadruple zeta (both by PySCF), and Psi4's DLPNO-CCSD(T) less its local MP2 in triple zeta, with its normal cut-offs, but for a tight one on pairs and looser ones on triples. The bases are jun-cc-pV(n+d)Z for H, B to F and Al to Cl, cc-pwCVnZ for the d block, and aug-cc-pwCVnZ less its highest diffuse shell for the heavier p block, with core potentials from Cu on. The d block's outer cores and the heavier p block's d shells are correlated, and other cores are frozen. On 14 small reactions of ours, the local approximation was 0.014 eV (0.6% of their mean size) from canonical CCSD(T) on average, and at most 0.04 eV (3%), and bound every complex a little too weakly.", "charges_and_bond_orders": "Charges, Wiberg's bond orders (both in intrinsic atomic orbitals) and frontier levels are ωB97M-V's in SMD. Atoms are numbered by their lines in that point's own structure, and angles are in degrees.", "free_energies": "A free energy adds to each method's energy the zero-point and thermal terms of a rigid rotor and harmonic oscillator, with Grimme's free-rotor entropy for soft modes, at 1 mol/L. Each state is the lowest arrangement that was found for it, with no symmetry number or entropy of conformers, so values are for one bond. Changes of conformer and of hydrogen bonds, the moves of protons away from an intermediate's centre or within the reactants' and products' complexes, and a metal's uptake of water are all taken to be fast.", "barriers_and_rates": "The barrier is the largest rise in free energy along the path, from the separate reactants, their complex, or any intermediate that is reached before that rise's top. B3LYP-D4, with estimated thermal terms, judges which minima off the path are so reached. But where such a minimum seemed deep enough to raise the barrier, and its way in lay within about 30 kJ/mol of that top, ωB97M-V at 25 °C settles it for all methods. Every method's barrier is along the path that is lowest by ωB97M-V, which needn't be its own lowest. Rates are Eyring's, with no tunnelling or recrossing. The continuum is that of pure water at 25 °C at every temperature, which is a rough stand-in for a hot or concentrated bath, and its own entropy is counted in the energy. Bringing molecules together costs a gas's entropy here, so a barrier from the separate reactants probably grows too fast with temperature, by roughly 15 kJ/mol in 100 K, and these rates give no reliable activation energy."}, "known_errors": "These calculations missed their check against measurements, in every method. On 31 measured rates of molecules in water, ωB97M-V's barriers are 13 kJ/mol (17%) off on average, which is over a hundredfold in rate. It orders 49 of 53 clearly different pairs of molecules' rates rightly, but its differences are about as far off as the measured ones are large. Against 19 etch rates of Si, Ge and their compounds, each taken as one site's barrier, it's 27 kJ/mol (30%) off, and orders only 16 of 21 clear pairs rightly, so it doesn't predict selectivities. Its 22 activation energies are 30 kJ/mol (51%) too low on average. No molecule tested an oxidation, fluoride's attack on Si, or any bond of Si or Ge but Si–O, and nothing tested HfO₂, ZrO₂, a low-k film or any III–V compound but AlN. For Si–N bonds, ωB97M-V's barriers are 38 kJ/mol (40%) too low on average against six etch rates of silicon nitride, and they wrongly make it faster than silica in dilute HF. Water's own path also runs in such a bath, so a barrier above water's doesn't mean that this etchant slows the step. In our own tests, three new searches in place of the one, with an earlier and less thorough way of following them up, moved 102 barriers by 4 kJ/mol (6%) on average, 13 of them by over 10, and by at most 26. Converging and vibrating the structures again in a triple-zeta basis on every atom moved 21 smaller cases' barriers by 1.2 kJ/mol (1.4%) on average, and by at most 4. The forces leave out the grid's response. Adding it, on a finer grid, moved 34 structures' free energies by 0.3 kJ/mol on average (0.4% of a typical barrier), and by at most 3.", "separate_reactants": {"about": "The zero of every level is the cluster alone at 1 mol/L, and the etchant together with its waters at 1 mol/L, each in the continuum.", "cluster": {"centre": "Si2", "centre's_charge": 1.86, "centre's_neighbours": [{"atoms": "Si2–N10", "group": "NH(Si), which leaves", "length_ang": 1.708, "bond_order": 0.78, "charge": -1.21, "hydrogen_bonds_accepted": 0}, {"atoms": "Si2–O1", "group": "OH", "length_ang": 1.645, "bond_order": 0.75, "charge": -0.91, "hydrogen_bonds_accepted": 0, "angle_from_the_leaving_atom": 106}, {"atoms": "Si2–O3", "group": "OH", "length_ang": 1.655, "bond_order": 0.71, "charge": -0.92, "hydrogen_bonds_accepted": 0, "angle_from_the_leaving_atom": 115}, {"atoms": "Si2–N4", "group": "NH(Si)", "length_ang": 1.714, "bond_order": 0.75, "charge": -1.21, "hydrogen_bonds_accepted": 0, "angle_from_the_leaving_atom": 109}], "highest_filled_eV": -9.544, "lowest_empty_eV": 0.787}, "etchant_with_its_waters": {"molecules": "H₃PO₄ + 4 H₂O", "highest_filled_eV": -11.133}}, "mechanism": "associative: the centre takes a new group, and the bond breaks afterwards", "lowest_path_found": [{"point": "the reactants' complex", "molecules": "Si₄H₁₃N₄O₂⁺ + H₂PO₄⁻ + 4 H₂O", "free_energy_at_25_C_kJ_per_mol": {"ωB97M-V": 29.8, "PBE0-D3(BJ)": 15.2, "r²SCAN-D4": 19.7, "LC-ωPBE-D3(BJ)": 20.9, "ωB97M-V in C-PCM": 38.4}, "energy_without_thermal_terms_by_ωB97M-V_kJ_per_mol": -48.4, "centre": "Si2", "centre's_charge": 1.87, "centre's_neighbours": [{"atoms": "Si2–N10", "group": "NH₂(Si), which leaves", "length_ang": 1.825, "bond_order": 0.55, "charge": -1.0, "hydrogen_bonds_accepted": 0}, {"atoms": "Si2–O1", "group": "OH", "length_ang": 1.612, "bond_order": 0.84, "charge": -0.92, "hydrogen_bonds_accepted": 0, "angle_from_the_leaving_atom": 107}, {"atoms": "Si2–O3", "group": "OH", "length_ang": 1.626, "bond_order": 0.78, "charge": -0.9, "hydrogen_bonds_accepted": 1, "angle_from_the_leaving_atom": 105}, {"atoms": "Si2–N4", "group": "NH(Si)", "length_ang": 1.697, "bond_order": 0.81, "charge": -1.19, "hydrogen_bonds_accepted": 0, "angle_from_the_leaving_atom": 109}]}, {"point": "saddle 1", "what": "Between the two ends of its descents, Si2–O18 forms.", "unstable_mode_per_cm": "117i", "that_mode_mostly_changes": ["Si2–O18"], "free_energy_at_25_C_kJ_per_mol": {"ωB97M-V": 48.4, "PBE0-D3(BJ)": 48.8, "r²SCAN-D4": 46.5, "LC-ωPBE-D3(BJ)": 47.6, "ωB97M-V in C-PCM": 55.6}, "energy_without_thermal_terms_by_ωB97M-V_kJ_per_mol": -31.3, "centre": "Si2", "centre's_charge": 1.84, "centre's_neighbours": [{"atoms": "Si2–N10", "group": "NH₂(Si), which leaves", "length_ang": 1.889, "bond_order": 0.5, "charge": -0.94, "hydrogen_bonds_accepted": 0}, {"atoms": "Si2–O1", "group": "OH", "length_ang": 1.643, "bond_order": 0.76, "charge": -0.9, "hydrogen_bonds_accepted": 0, "angle_from_the_leaving_atom": 93}, {"atoms": "Si2–O3", "group": "OH", "length_ang": 1.619, "bond_order": 0.81, "charge": -0.92, "hydrogen_bonds_accepted": 0, "angle_from_the_leaving_atom": 95}, {"atoms": "Si2–N4", "group": "NH(Si)", "length_ang": 1.702, "bond_order": 0.77, "charge": -1.2, "hydrogen_bonds_accepted": 0, "angle_from_the_leaving_atom": 100}, {"atoms": "Si2–O18", "group": "OH₂", "length_ang": 2.384, "bond_order": 0.19, "charge": -0.77, "hydrogen_bonds_accepted": 0, "angle_from_the_leaving_atom": 172}]}, {"point": "intermediate 1", "what": "an adduct", "molecules": "Si₄H₁₅N₄O₃⁺ + H₂PO₄⁻ + 3 H₂O", "free_energy_at_25_C_kJ_per_mol": {"ωB97M-V": 36.4, "PBE0-D3(BJ)": 34.6, "r²SCAN-D4": 32.4, "LC-ωPBE-D3(BJ)": 32.9, "ωB97M-V in C-PCM": 46.1}, "energy_without_thermal_terms_by_ωB97M-V_kJ_per_mol": -46.1, "note": "It's the same molecule as intermediate 3, but for its conformer and any protons away from the centre, with a like group named as the one that leaves. So no saddle need be crossed between them.", "centre": "Si2", "centre's_charge": 1.82, "centre's_neighbours": [{"atoms": "Si2–N10", "group": "NH₂(Si), which leaves", "length_ang": 1.964, "bond_order": 0.43, "charge": -0.94, "hydrogen_bonds_accepted": 0}, {"atoms": "Si2–O1", "group": "OH", "length_ang": 1.643, "bond_order": 0.76, "charge": -0.92, "hydrogen_bonds_accepted": 0, "angle_from_the_leaving_atom": 88}, {"atoms": "Si2–O3", "group": "OH", "length_ang": 1.662, "bond_order": 0.73, "charge": -0.91, "hydrogen_bonds_accepted": 0, "angle_from_the_leaving_atom": 87}, {"atoms": "Si2–N4", "group": "NH(Si)", "length_ang": 1.727, "bond_order": 0.73, "charge": -1.2, "hydrogen_bonds_accepted": 0, "angle_from_the_leaving_atom": 93}, {"atoms": "Si2–O18", "group": "OH₂", "length_ang": 1.936, "bond_order": 0.4, "charge": -0.72, "hydrogen_bonds_accepted": 0, "angle_from_the_leaving_atom": 174}]}, {"point": "saddle 2", "what": "Between the two ends of its descents, H38 moves from O17 to O15.", "unstable_mode_per_cm": "472i", "that_mode_mostly_changes": ["O15–H38", "O17–H38"], "free_energy_at_25_C_kJ_per_mol": {"ωB97M-V": 57.4, "PBE0-D3(BJ)": 48.9, "r²SCAN-D4": 45.0, "LC-ωPBE-D3(BJ)": 45.5, "ωB97M-V in C-PCM": 65.2}, "energy_without_thermal_terms_by_ωB97M-V_kJ_per_mol": -19.4, "centre": "Si2", "centre's_charge": 1.81, "centre's_neighbours": [{"atoms": "Si2–N10", "group": "NH₂(Si), which leaves", "length_ang": 2.02, "bond_order": 0.4, "charge": -0.94, "hydrogen_bonds_accepted": 0}, {"atoms": "Si2–O1", "group": "OH", "length_ang": 1.666, "bond_order": 0.73, "charge": -0.91, "hydrogen_bonds_accepted": 0, "angle_from_the_leaving_atom": 85}, {"atoms": "Si2–O3", "group": "OH", "length_ang": 1.653, "bond_order": 0.73, "charge": -0.93, "hydrogen_bonds_accepted": 0, "angle_from_the_leaving_atom": 85}, {"atoms": "Si2–N4", "group": "NH(Si)", "length_ang": 1.747, "bond_order": 0.7, "charge": -1.18, "hydrogen_bonds_accepted": 0, "angle_from_the_leaving_atom": 91}, {"atoms": "Si2–O17", "group": "OH₂", "length_ang": 1.801, "bond_order": 0.5, "charge": -0.77, "hydrogen_bonds_accepted": 0, "angle_from_the_leaving_atom": 177}], "other_changing_bonds": [{"atoms": "O15–H38", "length_ang": 1.266, "bond_order": 0.36}, {"atoms": "O17–H38", "length_ang": 1.152, "bond_order": 0.47}]}, {"point": "intermediate 2", "what": "an adduct", "molecules": "Si₄H₁₅N₄O₃⁺ + H₂PO₄⁻ + 3 H₂O", "free_energy_at_25_C_kJ_per_mol": {"ωB97M-V": 37.4, "PBE0-D3(BJ)": 34.0, "r²SCAN-D4": 31.7, "LC-ωPBE-D3(BJ)": 28.9, "ωB97M-V in C-PCM": 44.2}, "energy_without_thermal_terms_by_ωB97M-V_kJ_per_mol": -48.7, "note": "It's the same molecule as intermediate 4, but for its conformer and any protons away from the centre, with a like group named as the one that leaves. So no saddle need be crossed between them.", "centre": "Si2", "centre's_charge": 1.8, "centre's_neighbours": [{"atoms": "Si2–N10", "group": "NH₂(Si), which leaves", "length_ang": 2.042, "bond_order": 0.39, "charge": -0.94, "hydrogen_bonds_accepted": 0}, {"atoms": "Si2–O1", "group": "OH", "length_ang": 1.773, "bond_order": 0.55, "charge": -0.85, "hydrogen_bonds_accepted": 2, "angle_from_the_leaving_atom": 176}, {"atoms": "Si2–O3", "group": "OH", "length_ang": 1.672, "bond_order": 0.73, "charge": -0.91, "hydrogen_bonds_accepted": 0, "angle_from_the_leaving_atom": 84}, {"atoms": "Si2–N4", "group": "NH(Si)", "length_ang": 1.749, "bond_order": 0.7, "charge": -1.18, "hydrogen_bonds_accepted": 0, "angle_from_the_leaving_atom": 90}, {"atoms": "Si2–O17", "group": "OH", "length_ang": 1.66, "bond_order": 0.71, "charge": -0.92, "hydrogen_bonds_accepted": 0, "angle_from_the_leaving_atom": 84}]}, {"point": "saddle 3", "what": "Between the two ends of its descents, Si2–N10 breaks.", "unstable_mode_per_cm": "160i", "that_mode_mostly_changes": ["Si2–N10"], "free_energy_at_25_C_kJ_per_mol": {"ωB97M-V": 44.5, "PBE0-D3(BJ)": 41.5, "r²SCAN-D4": 39.6, "LC-ωPBE-D3(BJ)": 40.2, "ωB97M-V in C-PCM": 49.8}, "energy_without_thermal_terms_by_ωB97M-V_kJ_per_mol": -36.6, "centre": "Si2", "centre's_charge": 1.84, "centre's_neighbours": [{"atoms": "Si2–N10", "group": "NH₂(Si), which leaves", "length_ang": 2.473, "bond_order": 0.19, "charge": -0.99, "hydrogen_bonds_accepted": 0}, {"atoms": "Si2–O1", "group": "OH", "length_ang": 1.718, "bond_order": 0.61, "charge": -0.85, "hydrogen_bonds_accepted": 2, "angle_from_the_leaving_atom": 177}, {"atoms": "Si2–O3", "group": "OH", "length_ang": 1.65, "bond_order": 0.76, "charge": -0.9, "hydrogen_bonds_accepted": 0, "angle_from_the_leaving_atom": 77}, {"atoms": "Si2–N4", "group": "NH(Si)", "length_ang": 1.73, "bond_order": 0.73, "charge": -1.18, "hydrogen_bonds_accepted": 0, "angle_from_the_leaving_atom": 84}, {"atoms": "Si2–O17", "group": "OH", "length_ang": 1.638, "bond_order": 0.75, "charge": -0.93, "hydrogen_bonds_accepted": 0, "angle_from_the_leaving_atom": 80}]}, {"point": "the products' complex", "molecules": "Si₄H₁₅N₄O₃⁺ + H₂PO₄⁻ + 3 H₂O", "free_energy_at_25_C_kJ_per_mol": {"ωB97M-V": -17.3, "PBE0-D3(BJ)": -24.4, "r²SCAN-D4": -27.3, "LC-ωPBE-D3(BJ)": -18.1, "ωB97M-V in C-PCM": -6.5}, "energy_without_thermal_terms_by_ωB97M-V_kJ_per_mol": -100.1, "centre": "Si2", "centre's_charge": 1.89, "centre's_neighbours": [{"atoms": "Si2–N10", "group": "NH₃(Si), which leaves", "length_ang": 4.165, "bond_order": 0, "charge": -0.8, "hydrogen_bonds_accepted": 0}, {"atoms": "Si2–O1", "group": "OH", "length_ang": 1.628, "bond_order": 0.79, "charge": -0.93, "hydrogen_bonds_accepted": 0}, {"atoms": "Si2–O3", "group": "OH", "length_ang": 1.64, "bond_order": 0.73, "charge": -0.89, "hydrogen_bonds_accepted": 1}, {"atoms": "Si2–N4", "group": "NH(Si)", "length_ang": 1.703, "bond_order": 0.8, "charge": -1.19, "hydrogen_bonds_accepted": 0}, {"atoms": "Si2–O18", "group": "OH", "length_ang": 1.665, "bond_order": 0.68, "charge": -0.87, "hydrogen_bonds_accepted": 2}]}], "barrier": {"at_25_C_kJ_per_mol": {"ωB97M-V": 57.4, "PBE0-D3(BJ)": 48.9, "r²SCAN-D4": 46.5, "LC-ωPBE-D3(BJ)": 47.6, "ωB97M-V in C-PCM": 65.2}, "range_over_the_methods_kJ_per_mol": 18.7, "that_range_as_percent_of_ωB97M-V's_barrier": 33, "by_ωB97M-V_it_runs": "from the separate reactants to saddle 2", "its_parts_by_ωB97M-V_kJ_per_mol": {"energy_in_a_vacuum": 0.8, "the_continuum": -20.2, "zero_point_energy": 13.9, "thermal_enthalpy": -4.9, "minus_T_times_entropy": 67.8}, "the_same_rise_by_the_structures'_B3LYP-D4_kJ_per_mol": 47.6}, "rates": [{"celsius": 25, "barrier_by_ωB97M-V_kJ_per_mol": 57.4, "log10_of_the_rate_per_second_with_1_mol_per_L_of_etchant": {"ωB97M-V": 2.7, "PBE0-D3(BJ)": 4.2, "r²SCAN-D4": 4.6, "LC-ωPBE-D3(BJ)": 4.5, "ωB97M-V in C-PCM": 1.4}, "log10_of_the_dilute_rate_constant_from_the_separate_reactants_by_ωB97M-V_L_per_mol_s": 2.7}, {"celsius": 80, "barrier_by_ωB97M-V_kJ_per_mol": 70.2, "log10_of_the_rate_per_second_with_1_mol_per_L_of_etchant": {"ωB97M-V": 2.5, "PBE0-D3(BJ)": 3.7, "r²SCAN-D4": 4.2, "LC-ωPBE-D3(BJ)": 4.0, "ωB97M-V in C-PCM": 1.3}}, {"celsius": 160, "barrier_by_ωB97M-V_kJ_per_mol": 89.2, "log10_of_the_rate_per_second_with_1_mol_per_L_of_etchant": {"ωB97M-V": 2.2, "PBE0-D3(BJ)": 3.2, "r²SCAN-D4": 3.7, "LC-ωPBE-D3(BJ)": 3.6, "ωB97M-V in C-PCM": 1.3}}], "another_path": {"mechanism": "associative: the centre takes a new group, and the bond breaks afterwards", "points": ["the reactants' complex", "saddle 1", "intermediate 1", {"point": "intermediate 3", "what": "an adduct", "molecules": "Si₄H₁₅N₄O₃⁺ + H₂PO₄⁻ + 3 H₂O", "energy_without_thermal_terms_by_ωB97M-V_kJ_per_mol": -28.4, "note": "It's the same molecule as intermediate 1, but for its conformer and any protons away from the centre, with a like group named as the one that leaves. So no saddle need be crossed between them.", "centre": "Si2", "centre's_charge": 1.81, "centre's_neighbours": [{"atoms": "Si2–N10", "group": "NH(Si), which leaves", "length_ang": 1.729, "bond_order": 0.78, "charge": -1.17, "hydrogen_bonds_accepted": 1}, {"atoms": "Si2–O1", "group": "OH", "length_ang": 1.658, "bond_order": 0.76, "charge": -0.89, "hydrogen_bonds_accepted": 0, "angle_from_the_leaving_atom": 129}, {"atoms": "Si2–O3", "group": "OH", "length_ang": 1.737, "bond_order": 0.56, "charge": -0.88, "hydrogen_bonds_accepted": 0, "angle_from_the_leaving_atom": 91}, {"atoms": "Si2–N4", "group": "NH₂(Si)", "length_ang": 1.871, "bond_order": 0.53, "charge": -0.95, "hydrogen_bonds_accepted": 0, "angle_from_the_leaving_atom": 118}, {"atoms": "Si2–O17", "group": "OH₂", "length_ang": 1.879, "bond_order": 0.43, "charge": -0.72, "hydrogen_bonds_accepted": 0, "angle_from_the_leaving_atom": 88}]}, {"point": "saddle 4", "what": "Between the two ends of its descents, H34 moves from O17 to O12.", "unstable_mode_per_cm": "419i", "that_mode_mostly_changes": ["O17–H34", "O12–H34"], "free_energy_at_25_C_kJ_per_mol": {"ωB97M-V": 57.6, "PBE0-D3(BJ)": 51.1, "r²SCAN-D4": 47.6, "LC-ωPBE-D3(BJ)": 49.2, "ωB97M-V in C-PCM": 64.3}, "energy_without_thermal_terms_by_ωB97M-V_kJ_per_mol": -20.2, "note": "By ωB97M-V, with the thermal terms, it lies under a neighbouring minimum, and so is no barrier from that side.", "centre": "Si2", "centre's_charge": 1.81, "centre's_neighbours": [{"atoms": "Si2–N10", "group": "NH(Si), which leaves", "length_ang": 1.745, "bond_order": 0.74, "charge": -1.17, "hydrogen_bonds_accepted": 1}, {"atoms": "Si2–O1", "group": "OH", "length_ang": 1.772, "bond_order": 0.51, "charge": -0.87, "hydrogen_bonds_accepted": 0, "angle_from_the_leaving_atom": 90}, {"atoms": "Si2–O3", "group": "OH", "length_ang": 1.668, "bond_order": 0.75, "charge": -0.9, "hydrogen_bonds_accepted": 0, "angle_from_the_leaving_atom": 127}, {"atoms": "Si2–N4", "group": "NH₂(Si)", "length_ang": 1.885, "bond_order": 0.51, "charge": -0.95, "hydrogen_bonds_accepted": 0, "angle_from_the_leaving_atom": 117}, {"atoms": "Si2–O17", "group": "OH", "length_ang": 1.785, "bond_order": 0.54, "charge": -0.83, "hydrogen_bonds_accepted": 1, "angle_from_the_leaving_atom": 91}], "other_changing_bonds": [{"atoms": "O12–H34", "length_ang": 1.136, "bond_order": 0.5}, {"atoms": "O17–H34", "length_ang": 1.3, "bond_order": 0.34}]}, {"point": "intermediate 4", "what": "an adduct", "molecules": "Si₄H₁₄N₄O₃ + H₃PO₄ + 3 H₂O", "energy_without_thermal_terms_by_ωB97M-V_kJ_per_mol": -22.8, "note": "It's the same molecule as intermediate 2, but for its conformer and any protons away from the centre, with a like group named as the one that leaves. So no saddle need be crossed between them.", "centre": "Si2", "centre's_charge": 1.81, "centre's_neighbours": [{"atoms": "Si2–N10", "group": "NH(Si), which leaves", "length_ang": 1.75, "bond_order": 0.73, "charge": -1.16, "hydrogen_bonds_accepted": 1}, {"atoms": "Si2–O1", "group": "OH", "length_ang": 1.782, "bond_order": 0.5, "charge": -0.87, "hydrogen_bonds_accepted": 0, "angle_from_the_leaving_atom": 89}, {"atoms": "Si2–O3", "group": "OH", "length_ang": 1.672, "bond_order": 0.74, "charge": -0.9, "hydrogen_bonds_accepted": 0, "angle_from_the_leaving_atom": 127}, {"atoms": "Si2–N4", "group": "NH₂(Si)", "length_ang": 1.89, "bond_order": 0.51, "charge": -0.95, "hydrogen_bonds_accepted": 0, "angle_from_the_leaving_atom": 117}, {"atoms": "Si2–O17", "group": "OH", "length_ang": 1.762, "bond_order": 0.57, "charge": -0.86, "hydrogen_bonds_accepted": 1, "angle_from_the_leaving_atom": 91}]}, "intermediate 2", "saddle 3", "the products' complex"], "barrier_at_25_C_kJ_per_mol": {"ωB97M-V": 57.6, "PBE0-D3(BJ)": 51.1, "r²SCAN-D4": 47.6, "LC-ωPBE-D3(BJ)": 49.2, "ωB97M-V in C-PCM": 64.3}}, "net_reaction": {"about": "That bond's reaction with the neutral reagent, between separate molecules in the continuum with no explicit water, each at 1 mol/L but for water, which is pure. Against eight measured equilibria, ωB97M-V's net reactions are 28 kJ/mol (109%) too favourable for the four in which HF replaces a borate's OH, and 6 (47%) off on average for the rest.", "smiles": "O + O[Si]1(O)N[SiH2]N[SiH2]N[SiH2]N1 >> N[SiH2]N[SiH2]N[SiH2]N[Si](O)(O)O", "free_energy_at_25_C_kJ_per_mol": {"ωB97M-V": -14.1, "PBE0-D3(BJ)": -19.0, "r²SCAN-D4": -24.1, "LC-ωPBE-D3(BJ)": -12.3, "CCSD(T)": -13.2, "ωB97M-V in C-PCM": -15.2}, "energy_without_thermal_terms_by_ωB97M-V_kJ_per_mol": -52.4}, "other_saddles_or_held_points": {"about": "These are the structures' own B3LYP-D4 energies, with no thermal terms, above the reactants' complex. None is on the paths above.", "list": [{"between": ["the reactants' complex", "intermediate 3"], "is_a_saddle": true, "energy_kJ_per_mol": 62.1, "changing_bonds_ang": ["Si–O 2.33"]}]}, "starts_in_the_search": 10047, "series": ["Si(OH)₂ in a ring of NH and SiH₂, in which what changes is the ring's size", "Si(OH)₂–NH in the ring Si(OH)₂NH(SiH₂NH)₃ with each etchant"], "structures_ang": {"the separate cluster": ["O -1.517 -2.565 1.711", "Si -0.863 -1.214 1.038", "O -0.371 -0.278 2.311", "N 0.522 -1.496 0.069", "Si 2.095 -0.783 0.196", "N 1.982 0.932 0.028", "Si 1.036 1.786 -1.146", "N -0.671 1.813 -0.865", "Si -1.829 0.583 -1.235", "N -2.094 -0.518 0.079", "H -0.992 -3.049 2.367", "H -0.110 0.636 2.122", "H 0.406 -2.160 -0.698", "H 2.757 -1.037 1.498", "H 2.887 -1.416 -0.888", "H 2.476 1.496 0.721", "H 1.216 1.107 -2.451", "H 1.536 3.179 -1.173", "H -0.978 2.491 -0.162", "H -3.153 1.175 -1.542", "H -1.289 -0.119 -2.422", "H -3.048 -0.562 0.442"], "the reactants' complex": ["O -0.178 -2.998 -0.010", "Si -0.599 -1.460 -0.245", "O -1.615 -0.799 0.839", "N -1.243 -1.267 -1.803", "Si -2.375 -0.138 -2.477", "N -1.478 1.265 -2.998", "Si 0.130 1.142 -3.677", "N 1.361 1.126 -2.460", "Si 1.977 -0.192 -1.572", "N 0.931 -0.475 -0.099", "O 0.961 0.896 3.194", "O -2.207 1.860 1.022", "P -0.963 2.809 0.664", "O -1.149 3.162 -0.889", "O -1.106 4.086 1.420", "O 0.315 2.014 0.850", "O 1.182 -3.603 2.162", "O -1.030 -0.937 3.364", "O 2.428 -1.182 2.256", "H 0.347 -3.274 0.802", "H -1.419 -0.886 1.832", "H -0.942 -1.991 -2.460", "H -3.043 -0.814 -3.613", "H -3.372 0.279 -1.471", "H -2.052 1.991 -3.440", "H 0.280 -0.125 -4.428", "H 0.317 2.324 -4.543", "H 1.598 2.046 -2.079", "H 1.923 -1.434 -2.360", "H 3.312 0.096 -1.018", "H 1.525 -0.850 0.677", "H 0.725 1.407 2.371", "H 1.191 1.550 3.872", "H -2.028 0.893 0.905", "H -1.217 2.398 -1.520", "H 0.658 0.492 0.249", "H 1.833 -4.310 2.036", "H 1.711 -2.778 2.293", "H -1.763 -0.640 3.924", "H -0.337 -0.233 3.435", "H 3.387 -1.043 2.274", "H 2.023 -0.405 2.717"], "saddle 1": ["O 0.558 -3.317 0.023", "Si -0.154 -1.882 -0.339", "O -1.766 -1.751 -0.265", "N 0.773 -0.456 -0.274", "Si 2.441 -0.195 -0.635", "N 2.532 1.187 -1.661", "Si 1.328 1.567 -2.836", "N 0.791 0.135 -3.666", "Si -0.560 -0.843 -3.330", "N -0.106 -2.222 -2.197", "O 2.120 -0.972 3.182", "O 1.088 1.539 3.207", "P -0.317 1.716 2.720", "O -0.230 2.011 1.154", "O -0.982 3.038 3.363", "O -1.307 0.614 3.000", "O -2.500 2.113 -0.166", "O -0.255 -1.767 2.041", "O -3.173 -0.098 1.273", "H 0.625 -3.541 0.962", "H -2.263 -1.187 0.385", "H 0.341 0.321 0.240", "H 2.906 -1.452 -1.276", "H 3.290 0.063 0.555", "H 3.371 1.769 -1.626", "H 0.104 2.142 -2.235", "H 1.924 2.525 -3.796", "H 1.448 -0.241 -4.355", "H -1.604 -0.081 -2.633", "H -1.048 -1.539 -4.536", "H 0.829 -2.568 -2.457", "H 1.801 -0.031 3.197", "H 2.895 -0.963 2.602", "H -0.723 -3.025 -2.382", "H -1.112 2.106 0.671", "H -0.412 3.824 3.315", "H -2.949 1.354 0.278", "H -3.044 2.889 0.037", "H -0.743 -0.977 2.371", "H 0.654 -1.610 2.396", "H -4.002 -0.386 1.683", "H -2.567 0.192 2.010"], "intermediate 1": ["O -1.776 -1.686 -0.401", "Si -0.162 -1.790 -0.109", "O 0.542 -3.256 0.231", "N 0.823 -0.373 -0.187", "Si 2.502 -0.196 -0.523", "N 2.703 1.144 -1.593", "Si 1.601 1.486 -2.874", "N 1.049 0.016 -3.616", "Si -0.327 -0.912 -3.213", "N 0.095 -2.211 -2.010", "O 1.636 -1.018 3.249", "O 0.654 1.497 3.571", "P -0.608 1.735 2.799", "O -0.181 2.172 1.329", "O -1.431 2.979 3.404", "O -1.615 0.608 2.744", "O -3.351 0.188 0.785", "O -0.478 -1.566 1.788", "O -2.053 2.217 -0.508", "H -2.370 -1.100 0.124", "H 0.550 -3.532 1.159", "H 0.459 0.415 0.357", "H 2.935 -1.490 -1.113", "H 3.337 0.072 0.674", "H 3.542 1.720 -1.504", "H 0.371 2.168 -2.404", "H 2.299 2.338 -3.865", "H 1.720 -0.434 -4.244", "H -1.350 -0.049 -2.607", "H -0.840 -1.649 -4.387", "H 1.066 -2.512 -2.163", "H 1.648 -1.459 4.112", "H 1.344 -0.086 3.433", "H -0.462 -3.053 -2.202", "H -0.921 2.225 0.642", "H -0.894 3.777 3.546", "H -2.839 0.400 1.610", "H -4.280 0.090 1.044", "H 0.367 -1.476 2.333", "H -1.013 -0.770 2.096", "H -1.648 1.871 -1.320", "H -2.647 1.498 -0.186"], "saddle 2": ["O -0.286 0.930 3.405", "Si -0.591 0.530 1.817", "O -0.924 1.683 0.681", "N -0.823 -1.150 1.397", "Si -0.342 -1.861 -0.074", "N -0.881 -0.806 -1.476", "Si -2.646 -0.400 -1.695", "N -3.494 -0.441 -0.209", "Si -3.767 0.754 0.999", "N -2.539 0.697 2.323", "O 2.791 -1.447 2.252", "O 0.390 1.602 -1.617", "P 1.902 1.511 -1.800", "O 2.450 2.958 -2.287", "O 2.561 1.252 -0.415", "O 2.362 0.552 -2.865", "O 1.155 0.463 1.382", "O 4.199 -0.892 -0.019", "O 0.694 -1.395 -3.726", "H 0.652 1.027 3.625", "H -0.322 1.785 -0.101", "H -1.646 -1.607 1.792", "H 1.110 -1.967 -0.281", "H -1.038 -3.147 -0.267", "H -0.481 -1.216 -2.360", "H -2.651 0.957 -2.263", "H -3.165 -1.439 -2.602", "H -3.890 -1.357 0.022", "H -3.720 2.106 0.425", "H -5.061 0.464 1.650", "H -2.775 -0.031 3.010", "H 3.417 -1.318 1.494", "H 3.293 -1.201 3.044", "H -0.358 0.123 -1.455", "H 2.224 3.680 -1.678", "H -2.607 1.571 2.860", "H 1.708 -0.259 1.797", "H 1.778 0.884 0.509", "H 3.676 -0.080 -0.239", "H 5.113 -0.586 0.080", "H 1.341 -0.699 -3.427", "H 1.190 -2.228 -3.706"], "intermediate 2": ["O 1.257 0.418 1.925", "Si -0.495 0.639 2.085", "O -0.414 1.384 3.580", "N -0.842 -1.073 2.003", "Si -0.228 -2.104 0.794", "N -0.378 -1.316 -0.859", "Si -2.012 -0.751 -1.454", "N -3.124 -0.493 -0.183", "Si -3.492 0.909 0.744", "N -2.492 1.039 2.236", "O 2.510 2.872 1.620", "O 1.128 1.002 -1.324", "P 2.635 0.872 -1.258", "O 3.282 2.277 -0.856", "O 2.982 -0.116 -0.046", "O 3.346 0.389 -2.484", "O -0.598 1.507 0.673", "O 0.733 -3.060 -2.710", "O 2.122 -1.270 -4.204", "H 1.646 -0.089 2.654", "H 0.480 1.485 3.937", "H -1.759 -1.372 2.333", "H 1.208 -2.412 0.894", "H -1.053 -3.323 0.700", "H 0.003 -2.006 -1.569", "H -1.743 0.498 -2.182", "H -2.479 -1.854 -2.312", "H -3.661 -1.322 0.087", "H -3.271 2.139 -0.030", "H -4.892 0.787 1.204", "H -2.891 0.483 3.002", "H 2.057 2.016 1.818", "H 1.811 3.542 1.663", "H 0.276 -0.493 -0.954", "H 2.993 2.594 0.052", "H -2.544 2.007 2.579", "H 0.154 1.452 0.033", "H 2.344 0.021 0.713", "H 0.083 -3.495 -3.283", "H 1.225 -2.430 -3.301", "H 1.535 -0.723 -4.748", "H 2.558 -0.634 -3.573"], "saddle 3": ["O 1.435 0.461 2.083", "Si -0.273 0.642 2.133", "O -0.494 1.326 3.618", "N -0.745 -1.015 1.975", "Si -0.214 -2.105 0.774", "N -0.401 -1.362 -0.890", "Si -2.057 -0.841 -1.472", "N -3.147 -0.578 -0.188", "Si -3.571 0.872 0.660", "N -2.711 1.049 2.180", "O 2.717 2.909 1.629", "O 1.112 0.948 -1.232", "P 2.625 0.853 -1.237", "O 3.255 2.279 -0.896", "O 3.061 -0.102 -0.025", "O 3.281 0.355 -2.487", "O -0.432 1.620 0.828", "O 0.728 -3.079 -2.759", "O 1.961 -1.178 -4.252", "H 1.817 -0.083 2.790", "H 0.322 1.511 4.109", "H -1.686 -1.230 2.302", "H 1.220 -2.425 0.845", "H -1.070 -3.305 0.763", "H -0.009 -2.050 -1.596", "H -1.813 0.405 -2.215", "H -2.502 -1.966 -2.314", "H -3.660 -1.411 0.116", "H -3.226 2.035 -0.179", "H -5.031 0.804 0.910", "H -3.096 0.495 2.951", "H 2.267 2.075 1.894", "H 2.046 3.601 1.736", "H 0.240 -0.526 -0.990", "H 3.038 2.600 0.031", "H -2.697 2.019 2.505", "H 0.227 1.490 0.094", "H 2.494 0.047 0.777", "H 0.080 -3.537 -3.317", "H 1.164 -2.414 -3.356", "H 1.318 -0.605 -4.697", "H 2.428 -0.586 -3.603"], "the products' complex": ["O 0.406 2.428 2.716", "Si 0.538 1.516 1.374", "O -0.952 1.246 0.744", "N 1.623 2.255 0.289", "Si 2.484 1.602 -1.064", "N 1.548 1.417 -2.528", "Si 1.436 -0.083 -3.410", "N 0.569 -1.271 -2.504", "Si 1.136 -2.648 -1.694", "N 0.804 -2.439 0.095", "O -1.709 1.558 4.191", "O -2.695 -0.183 2.093", "P -2.180 -1.708 2.128", "O -3.168 -2.514 2.895", "O -1.831 -2.126 0.716", "O -0.825 -1.653 2.996", "O -2.332 -0.951 -1.729", "O 1.059 -0.021 1.748", "O -1.264 1.708 -1.827", "H -0.356 2.199 3.312", "H -1.117 1.453 -0.220", "H 1.660 3.275 0.361", "H 3.621 2.511 -1.326", "H 2.929 0.235 -0.712", "H 1.533 2.248 -3.127", "H 0.741 0.236 -4.677", "H 2.765 -0.679 -3.679", "H -0.448 -1.117 -2.399", "H 2.595 -2.786 -1.831", "H 0.406 -3.893 -2.001", "H 1.188 -1.565 0.497", "H -2.368 2.238 4.399", "H -2.172 0.931 3.598", "H -0.236 -2.383 0.310", "H 1.177 -3.215 0.658", "H -2.123 0.391 1.503", "H -2.114 0.000 -1.708", "H -2.187 -1.282 -0.812", "H -0.109 -1.108 2.590", "H 1.900 -0.099 2.227", "H -0.319 1.699 -2.114", "H -1.615 2.577 -2.076"], "intermediate 3": ["O 0.610 2.811 -1.652", "Si 0.617 1.517 -0.615", "O 2.142 0.822 -1.071", "N -0.245 0.025 -1.346", "Si 0.835 -1.302 -2.001", "N 1.797 -2.000 -0.785", "Si 3.303 -1.506 -0.068", "N 3.214 -0.481 1.319", "Si 2.732 1.163 1.512", "N 1.066 1.454 1.054", "O -3.003 2.358 -1.798", "O -2.302 0.692 1.713", "P -1.837 -0.721 2.008", "O -1.835 -1.440 0.572", "O -0.290 -0.684 2.436", "O -2.569 -1.520 3.028", "O -1.077 2.126 -0.074", "O -4.446 0.935 0.004", "O -0.938 -3.927 0.493", "H 1.366 2.901 -2.249", "H 2.727 1.251 -1.709", "H -0.895 -0.420 -0.665", "H 1.537 -0.746 -3.167", "H -0.149 -2.319 -2.439", "H 1.417 -2.870 -0.407", "H 3.913 -2.764 0.434", "H 4.171 -0.931 -1.117", "H 3.330 -0.981 2.202", "H 3.656 2.097 0.831", "H 2.786 1.441 2.971", "H 0.515 2.007 1.711", "H -0.873 0.357 -2.092", "H -3.351 3.255 -1.918", "H -1.548 1.591 0.650", "H -1.493 -2.384 0.566", "H 0.243 -0.036 1.907", "H -3.656 1.893 -1.211", "H -1.771 2.302 -0.792", "H -5.168 1.393 0.460", "H -3.732 0.834 0.682", "H -0.662 -4.159 -0.408", "H -0.137 -4.035 1.031"], "saddle 4": ["O 1.964 0.548 -1.006", "Si 0.525 1.400 -0.419", "O 0.873 2.697 -1.408", "N -0.439 0.003 -1.237", "Si 0.547 -1.063 -2.347", "N 1.616 -2.100 -1.516", "Si 3.048 -1.778 -0.591", "N 2.771 -1.185 1.029", "Si 2.635 0.476 1.533", "N 1.055 1.151 1.225", "O -2.692 2.724 -1.868", "O -2.592 0.769 1.433", "P -2.101 -0.510 2.164", "O -1.640 -1.479 0.993", "O -0.763 -0.158 2.944", "O -3.098 -1.091 3.090", "O -1.013 2.106 0.150", "O -4.105 0.566 -0.945", "O 0.425 -2.842 1.665", "H 2.599 1.083 -1.501", "H 0.282 3.461 -1.344", "H -0.886 -0.581 -0.501", "H 1.090 -0.183 -3.395", "H -0.483 -1.941 -2.954", "H 1.351 -3.086 -1.552", "H 3.643 -3.125 -0.375", "H 4.032 -0.971 -1.344", "H 3.228 -1.765 1.737", "H 3.724 1.317 0.980", "H 2.788 0.462 3.012", "H 0.734 1.856 1.891", "H -1.245 0.394 -1.743", "H -3.202 3.545 -1.800", "H -1.834 1.394 0.862", "H -0.857 -2.090 1.242", "H -0.059 0.211 2.338", "H -3.319 2.002 -1.616", "H -1.597 2.459 -0.573", "H -5.057 0.655 -0.788", "H -3.697 0.556 -0.053", "H 0.573 -3.645 1.141", "H 1.178 -2.241 1.447"], "intermediate 4": ["O 1.961 0.541 -0.994", "Si 0.526 1.417 -0.403", "O 0.911 2.703 -1.399", "N -0.444 0.022 -1.230", "Si 0.537 -1.038 -2.347", "N 1.600 -2.092 -1.528", "Si 3.034 -1.782 -0.604", "N 2.764 -1.199 1.022", "Si 2.645 0.462 1.530", "N 1.068 1.151 1.240", "O -2.685 2.693 -1.895", "O -2.632 0.779 1.477", "P -2.094 -0.501 2.202", "O -1.651 -1.457 1.022", "O -0.752 -0.116 2.947", "O -3.078 -1.074 3.143", "O -0.982 2.130 0.163", "O -4.076 0.510 -0.978", "O 0.410 -2.821 1.654", "H 2.595 1.074 -1.492", "H 0.328 3.473 -1.337", "H -0.889 -0.561 -0.495", "H 1.083 -0.154 -3.390", "H -0.497 -1.906 -2.964", "H 1.333 -3.076 -1.578", "H 3.621 -3.134 -0.396", "H 4.024 -0.978 -1.352", "H 3.224 -1.784 1.725", "H 3.738 1.296 0.974", "H 2.811 0.442 3.008", "H 0.768 1.868 1.904", "H -1.251 0.419 -1.730", "H -3.219 3.500 -1.849", "H -1.917 1.359 0.948", "H -0.857 -2.069 1.255", "H -0.051 0.241 2.325", "H -3.296 1.959 -1.638", "H -1.569 2.468 -0.558", "H -5.037 0.576 -0.872", "H -3.718 0.512 -0.067", "H 0.543 -3.623 1.125", "H 1.170 -2.228 1.433"]}, "run_times": ["search by a learned potential (OrbMol-v2) plus a model of solvation (42 atoms): 1,042 s on 32 vCPUs (AMD EPYC).", "convergence of saddles, with the descents to their ends, by B3LYP-D4 in C-PCM water, in PySCF, 6 runs (42 atoms): 1,648 to 2,319 s each on 32 vCPUs (AMD EPYC, Intel Xeon).", "relaxation of the lowest candidates by B3LYP-D4 in C-PCM water, in PySCF, 7 runs (42 atoms): 120 to 1,742 s each on 32 vCPUs (AMD EPYC, Intel Xeon).", "vibrations by B3LYP-D4 in C-PCM water, in PySCF, 20 runs (42 atoms): 1,156 to 3,701 s each on 32 vCPUs (AMD EPYC, Intel Xeon).", "def2-TZVPD single points in PySCF, in four functionals in SMD water, and in ωB97M-V also in C-PCM and a vacuum, 11 runs (42 atoms): 1,168 to 1,679 s each on 16 vCPUs (AMD EPYC, Intel Xeon).", "search by a learned potential (OrbMol-v2) plus a model of solvation, 3 runs (20 to 25 atoms): 130 to 636 s each on 16 vCPUs (AMD EPYC, Intel Xeon).", "relaxation of the lowest candidates by B3LYP-D4 in C-PCM water, in PySCF, 3 runs (20 to 25 atoms): 182 to 413 s each on 8 vCPUs (AMD EPYC).", "vibrations by B3LYP-D4 in C-PCM water, in PySCF, 3 runs (20 to 25 atoms): 343 to 921 s each on 16 vCPUs (AMD EPYC, Intel Xeon).", "search by a learned potential (OrbMol-v2) plus a model of solvation (3 atoms): 10 s on 4 vCPUs (AMD EPYC).", "relaxation of the lowest candidates by B3LYP-D4 in C-PCM water, in PySCF (3 atoms): 17 s on 4 vCPUs (AMD EPYC).", "vibrations by B3LYP-D4 in C-PCM water, in PySCF (3 atoms): 7 s on 4 vCPUs (AMD EPYC).", "def2-TZVPD single points in PySCF, in four functionals in SMD water, and in ωB97M-V also in C-PCM and a vacuum, 4 runs (3 to 25 atoms): 18 to 646 s each on 4 vCPUs (AMD EPYC, Intel Xeon)."]}